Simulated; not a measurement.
{"subject": "Diffusion of one Pt adatom at a close-packed step of Pt(100)", "series": ["Adatoms at a close-packed step of Pt(100), in which the adatom changes", "Pt adatoms at a close-packed step of metals' fcc (100) faces, in which the substrate's metal changes", "Metals' own adatoms at a close-packed step of metals' fcc (100) faces, in which the metal changes"], "substrate": "The cell has Pt₈₀ and one adatom, in 11.10 × 12.72 Å at 84°, and is 23.7 Å high. It was cut from the fcc crystal (a = 3.926 Å in r²SCAN+rVV10), with close-packed rows along x, and its lowest 40 atoms are held. The slab is the vicinal (9 1 1) face, whose straight steps have no kinks and lie only four or five rows apart. The clean slab was relaxed in each semilocal method, also from one random shake, which found nothing lower by over 0.02 eV. No other reconstruction was tried, whatever the real face does.", "method": {"r²SCAN+rVV10": "Plane-wave PAW in the DFT code, with a cutoff of 570 eV (the middle of a smooth one), 3 × 3 k-points centred on Γ, Gaussian smearing of 0.15 eV extrapolated to zero, and a dipole correction. Sites and saddles were run without spin, unless a test of each found a lower magnetic state. Each site and saddle is converged to 0.03 eV/Å on DFT's own forces, and each saddle's DFT curvature along its path is negative or nearly zero, unless a doubt says otherwise. Forces had an SCF tolerance of 1e-6 eV an atom, which is looser than the default. Each energy had the default, and the program's search for lower electronic states.", "PBEsol": "Converged in the same way at its own lattice constant (-0.2%), with a cutoff of 420 eV. Its points began at r²SCAN+rVV10's, and it had no search of its own for other sites or paths.", "RPBE": "Converged in the same way at its own lattice constant (+1.7%), with a cutoff of 420 eV. Its points began at r²SCAN+rVV10's, and it had no search of its own for other sites or paths.", "search": "The learned potential PET-MAD-S v1.6.0, corrected to this case's 31 r²SCAN+rVV10 points, proposed the structures. From 25 unlike places it found 5 sites and traced 5 paths between sites, and 3 exchanges with one surface atom, of which DFT followed the lowest if it came within about 0.6 eV of the hops. Every energy here is DFT's, but which sites a saddle joins, and the stability of each point in other directions, rest on that corrected potential.", "left_out": "The energies have no zero-point or thermal part, and no spin–orbit coupling. The cell is neutral, and the surface has no defects but those named."}, "known_errors": ["Against 5 measured barriers along steps, r²SCAN+rVV10's median error is 35% (0.27 eV), and against 10 measured Ehrlich–Schwoebel barriers it is 0.15 eV (120% of their mean size), with 0.68 eV the worst. PBEsol's are 39% and 136%, and RPBE's 30% and 98%. Always guessing the median measured value would err by 18% and 0.05 eV (44%), so both miss our marks. It was noticed afterwards that one measured descent probably counts from a trap at the step's brink. Counted so, r²SCAN+rVV10's median error falls to 0.10 eV (85%), which still misses. Real steps have kinks, at which descent can be easier. On flat faces, mostly of metals, r²SCAN+rVV10's barriers have a median error of 26% against 87 measurements, which misses our mark of 20%.", "Against 26 measured adsorption energies of metal atoms, nearly all on metals, r²SCAN+rVV10's median error is 26% (0.53 eV; always guessing the measured median gives 15%), and it binds too strongly in 21. That misses our mark of 10%.", "A harder search from other starts, begun on another potential, was made for 7 random cases of this sort (1 slower one had not ended, and may do worse). It changed none of 27 barriers by over 0.03 eV, and 1 more had a value in only one of the searches. Rearranged structures are only met by chance, and it met one over 0.1 eV below the usual search's lowest in none of those cases.", "In 4 random cases at steps, one more layer with a finer k-mesh and more vacuum changed barriers by a mean of 0.02 eV (4% of their mean size) and at most 0.05 eV, and adsorption energies by a mean of 0.01 eV (1% or less of their mean size) and at most 0.01 eV. It changed one case's Ehrlich–Schwoebel barriers by more, from +0.09 to -0.06 eV by a hop, and from -0.07 to -0.16 by exchange. Wider terraces weren't tried. "], "meanings": "An adsorption energy is from the clean slab and the free atom, and is negative where the atom binds. The terrace's hop runs along the step, between the first and second rows behind the edge's own. A barrier for descending counts from the lowest site at the brink, or from the terrace's if the brink has none. An Ehrlich–Schwoebel barrier is the descent's saddle less that of the terrace's hop. In an exchange the adatom takes the place of an atom of the edge, and pushes it out to the step's foot. Exchange on the terrace and along the foot isn't covered, though on some (100) faces it is the terrace's easier move.", "doubts": ["Some of these results are doubtful; see the notes after them."], "energies_eV": {"barrier for hopping on the terrace": {"r²SCAN+rVV10": 1.082, "PBEsol": 1.14, "RPBE": 0.932}, "barrier for hopping along the step's foot": {"r²SCAN+rVV10": 0.721, "PBEsol": 0.759, "RPBE": 0.632}, "barrier for descending by a hop": {"r²SCAN+rVV10": 1.251, "PBEsol": 1.284, "RPBE": 0.997}, "Ehrlich–Schwoebel barrier, by a hop": {"r²SCAN+rVV10": 0.113, "PBEsol": 0.072, "RPBE": -0.01}, "barrier for descending by exchange": {"r²SCAN+rVV10": 0.944, "PBEsol": 1.028, "RPBE": 0.92}, "Ehrlich–Schwoebel barrier, by exchange": {"r²SCAN+rVV10": -0.193, "PBEsol": -0.183, "RPBE": -0.087}, "energy at the step's foot, from the terrace": {"r²SCAN+rVV10": -0.17, "PBEsol": -0.191, "RPBE": -0.058}, "adsorption energy at the step's foot": {"r²SCAN+rVV10": -5.746, "PBEsol": -6.018, "RPBE": -4.551}}, "agreement_between_methods": ["The barrier for hopping along the step's foot spans 0.127 eV among these 3 methods, or 18% of their mean size.", "The adsorption energy at the step's foot spans 1.467 eV among these 3 methods, or 27% of their mean size.", "Of descent by a hop and descent by exchange, descent by exchange is lower in r²SCAN+rVV10, PBEsol and RPBE."], "rates_per_second": {"about": "At 25, 100, 250 and 400 °C, for crossing one copy of that saddle from the site that its barrier counts from, by transition-state theory with no tunnelling or recrossing. Every method takes r²SCAN+rVV10's prefactors, which treat the adatom alone, on a held slab, as a quantum harmonic oscillator. The prefactors haven't been checked against measurements, and an error of 0.1 eV in a barrier changes a rate 49-fold at 25 °C and 5.6-fold at 400 °C.", "hopping on the terrace": {"prefactor": "2.1e12, 2.1e12, 2.1e12, 2.1e12 (from vibrations of 2.9, 2.9 and 3.9 THz at the site, and 3.6 and 4.3 THz across the saddle)", "r²SCAN+rVV10": "1.1e-6, 5.1e-3, 7.9e1, 1.7e4", "PBEsol": "1.1e-7, 8.4e-4, 2.2e1, 6.1e3", "RPBE": "3.7e-4, 5.4e-1, 2.2e3, 2.2e5", "fastest_over_slowest": "3.3e3, 6.4e2, 1.0e2, 36"}, "hopping along the step's foot": {"prefactor": "3.2e12, 3.2e12, 3.1e12, 3.1e12 (from vibrations of 3.0, 3.1 and 3.8 THz at the site, and 2.6 and 4.3 THz across the saddle)", "r²SCAN+rVV10": "2.1e0, 5.8e2, 3.6e5, 1.3e7", "PBEsol": "4.7e-1, 1.8e2, 1.5e5, 6.5e6", "RPBE": "6.6e1, 9.2e3, 2.6e6, 5.8e7", "fastest_over_slowest": "1.4e2, 52, 17, 8.9"}, "descending by a hop": {"prefactor": "2.3e12, 2.3e12, 2.3e12, 2.3e12 (from vibrations of 2.9, 3.0 and 4.0 THz at the site, and 3.4 and 4.3 THz across the saddle)", "r²SCAN+rVV10": "1.7e-9, 3.0e-5, 2.1e0, 1.0e3", "PBEsol": "4.6e-10, 1.1e-5, 1.0e0, 5.7e2", "RPBE": "3.3e-5, 8.0e-2, 5.8e2, 8.0e4", "fastest_over_slowest": "7.1e4, 7.5e3, 5.8e2, 1.4e2"}, "descending by exchange": {"prefactor": "2.1e12, 2.1e12, 2.1e12, 2.1e12 (assumed to be that for hopping on the terrace, so these rates may be tenfold off or more)", "r²SCAN+rVV10": "2.3e-4, 3.7e-1, 1.7e3, 1.8e5", "PBEsol": "8.9e-6, 2.8e-2, 2.6e2, 4.2e4", "RPBE": "5.9e-4, 7.9e-1, 2.9e3, 2.7e5", "fastest_over_slowest": "67, 29, 11, 6.4"}}, "sites_and_saddles_in_r²SCAN+rVV10": {"terrace site": {"nearest_neighbours_A": "1 Pt at 2.58, 1 Pt at 2.59, 2 Pt at 2.60", "distance_beyond_the_edge's_row_A": -4.1, "height_over_the_edge's_row_A": 1.72, "most_displaced_atom_of_the_slab": "Pt, by 0.12 Å", "adatom's_Bader_charge_e": -0.06, "adatom's_Hirshfeld_moment_muB": 0.0, "change_in_the_work_function_eV": -0.18, "atoms_around_the_adatom_A": "Pt 0.00 0.00 0.00; Pt -1.48 -1.20 -1.75; Pt 1.47 -1.20 -1.75; Pt 1.45 1.66 -1.38; Pt -1.45 1.67 -1.38; Pt 0.00 0.50 -3.46"}, "saddle on the terrace": {"energy_over_the_terrace_site_eV": 1.082, "nearest_neighbours_A": "1 Pt at 2.44, 1 Pt at 2.45", "distance_beyond_the_edge's_row_A": -4.08, "height_over_the_edge's_row_A": 1.97, "most_displaced_atom_of_the_slab": "Pt, by 0.24 Å", "adatom's_Bader_charge_e": -0.06, "adatom's_Hirshfeld_moment_muB": 0.0, "change_in_the_work_function_eV": -0.22, "adatom's_rough_share_of_the_motion_along_the_path": 0.94, "atoms_around_the_adatom_A": "Pt 0.00 0.00 0.00; Pt 0.00 -1.35 -2.04; Pt 0.00 1.86 -1.59; Pt -2.78 -1.12 -2.01; Pt 2.77 1.63 -1.63; Pt 2.78 -1.12 -2.01; Pt -2.78 1.65 -1.64; Pt -1.35 0.52 -3.66; Pt 1.35 0.51 -3.67"}, "site at the brink": {"energy_over_the_terrace_site_eV": -0.055, "nearest_neighbours_A": "2 Pt at 2.58, 2 Pt at 2.60", "distance_beyond_the_edge's_row_A": -1.37, "height_over_the_edge's_row_A": 1.67, "most_displaced_atom_of_the_slab": "Pt, by 0.14 Å", "adatom's_Bader_charge_e": -0.09, "adatom's_Hirshfeld_moment_muB": 0.0, "change_in_the_work_function_eV": -0.19, "atoms_around_the_adatom_A": "Pt 0.00 0.00 0.00; Pt -1.48 -1.18 -1.76; Pt 1.48 -1.18 -1.76; Pt 1.44 1.66 -1.39; Pt -1.44 1.66 -1.39; Pt 0.00 0.60 -3.46"}, "saddle of the descent by a hop": {"energy_over_the_terrace_site_eV": 1.196, "nearest_neighbours_A": "2 Pt at 2.45", "distance_beyond_the_edge's_row_A": 0.8, "height_over_the_edge's_row_A": 1.78, "most_displaced_atom_of_the_slab": "Pt, by 0.23 Å", "adatom's_Bader_charge_e": -0.09, "adatom's_Hirshfeld_moment_muB": 0.0, "change_in_the_work_function_eV": -0.2, "adatom's_rough_share_of_the_motion_along_the_path": 0.97, "atoms_around_the_adatom_A": "Pt 0.00 0.00 0.00; Pt -1.60 -0.50 -1.78; Pt 1.60 -0.49 -1.78; Pt 0.00 1.31 -3.16; Pt 0.00 -1.45 -3.82; Pt 1.40 -3.20 -2.23; Pt -1.40 -3.20 -2.23"}, "saddle of the descent by exchange": {"energy_over_the_terrace_site_eV": 0.889, "nearest_neighbours_A": "1 Pt at 2.49, 1 Pt at 2.53, 1 Pt at 2.55, 1 Pt at 2.63", "distance_beyond_the_edge's_row_A": -0.59, "height_over_the_edge's_row_A": 0.58, "most_displaced_atom_of_the_slab": "Pt, by 1.75 Å, with its neighbours 1 Pt at 2.48, 1 Pt at 2.49, 1 Pt at 2.64, 1 Pt at 2.91 Å", "adatom's_Bader_charge_e": -0.02, "adatom's_Hirshfeld_moment_muB": 0.0, "change_in_the_work_function_eV": -0.1, "adatom's_rough_share_of_the_motion_along_the_path": 0.35, "atoms_around_the_adatom_A": "Pt 0.00 0.00 0.00; Pt -0.94 2.30 0.10; Pt -0.73 -2.31 -0.74; Pt 2.43 0.68 -0.42; Pt 0.80 -0.34 -2.48; Pt 2.09 -2.01 -0.77; Pt -1.91 -0.35 -2.40; Pt 0.90 2.46 -1.80; Pt -3.34 0.75 -0.45; Pt -2.10 2.48 -2.08; Pt -3.42 -2.04 -0.82"}, "site at the step's foot": {"energy_over_the_terrace_site_eV": -0.17, "nearest_neighbours_A": "2 Pt at 2.59, 1 Pt at 2.64, 1 Pt at 2.65, 1 Pt at 2.72", "distance_beyond_the_edge's_row_A": 2.79, "height_over_the_edge's_row_A": -0.08, "most_displaced_atom_of_the_slab": "Pt, by 0.23 Å", "adatom's_Bader_charge_e": -0.04, "adatom's_Hirshfeld_moment_muB": 0.0, "change_in_the_work_function_eV": -0.07, "atoms_around_the_adatom_A": "Pt 0.00 0.00 0.00; Pt 1.51 -0.98 -1.87; Pt -1.50 -0.99 -1.87; Pt -1.43 1.77 -1.34; Pt 1.44 1.77 -1.34; Pt 0.00 -2.70 -0.32; Pt 0.00 0.59 -3.55; Pt 2.80 -2.79 -0.33; Pt -2.80 -2.79 -0.33"}, "saddle along the step's foot": {"energy_over_the_terrace_site_eV": 0.551, "nearest_neighbours_A": "1 Pt at 2.48, 1 Pt at 2.65, 1 Pt at 2.68, 1 Pt at 2.85", "distance_beyond_the_edge's_row_A": 2.43, "height_over_the_edge's_row_A": 0.3, "most_displaced_atom_of_the_slab": "Pt, by 0.39 Å", "adatom's_Bader_charge_e": -0.04, "adatom's_Hirshfeld_moment_muB": 0.0, "change_in_the_work_function_eV": -0.1, "adatom's_rough_share_of_the_motion_along_the_path": 0.89, "atoms_around_the_adatom_A": "Pt 0.00 0.00 0.00; Pt 0.37 -0.63 -2.37; Pt -1.08 -2.34 -0.62; Pt 0.33 2.14 -1.57; Pt 1.66 -2.23 -0.62; Pt -2.47 -0.48 -2.01; Pt -2.43 2.17 -1.71; Pt 3.15 -0.47 -2.04; Pt -1.08 1.02 -3.88; Pt 3.09 2.18 -1.73"}}, "clean_surface": {"work_function_eV": {"r²SCAN+rVV10": 5.72, "PBEsol": 5.71, "RPBE": 5.43}}, "free_atom": {"moment_muB": {"r²SCAN+rVV10": 2.0, "PBEsol": 2.0, "RPBE": 2.0}, "has_fractional_occupations_in": ["PBEsol"]}, "notes_on_the_results": {"doubts": ["For the terrace site, saddle on the terrace, site at the brink, saddle of the descent by a hop, saddle of the descent by exchange, site at the step's foot, saddle along the step's foot and clean slab, the program warned in r²SCAN+rVV10 that it couldn't rule out a lower magnetic state."]}, "run_times": ["r²SCAN+rVV10 relaxation of a bulk metal in the DFT code (1 atoms): 10 s on 8 vCPUs (AMD EPYC).", "r²SCAN+rVV10 relaxation of a clean slab (80 atoms): 2,589 s on 16 vCPUs (AMD EPYC).", "search for sites and paths on the learned potential PET-MAD-S v1.6.0 (81 atoms): 420 s on 8 vCPUs (AMD EPYC).", "r²SCAN+rVV10 single points that steer the search in the DFT code, 7 runs (81 atoms): 121 to 1,490 s each on 16 vCPUs (AMD EPYC, AMD EPYC 9755, Intel Xeon).", "search for sites and paths on the learned potential PET-MAD-S v1.6.0, corrected to the DFT points so far, 4 runs (81 atoms): 251 to 504 s each on 8 vCPUs (AMD EPYC).", "r²SCAN+rVV10 points that settle a minimum, and its search for lower states, in the DFT code, 3 runs (81 atoms): 3,395 to 4,922 s each on 16 vCPUs (AMD EPYC, Intel Xeon).", "r²SCAN+rVV10 points that settle a saddle, and its search for lower states, in the DFT code, 5 runs (81 atoms): 2,532 to 7,042 s each on 16 vCPUs (AMD EPYC, Intel Xeon).", "r²SCAN+rVV10 single point of a clean slab, with the search for lower states, in the DFT code (80 atoms): 2,770 s on 16 vCPUs (Intel Xeon 6975P-C).", "r²SCAN+rVV10 states of a free atom in the DFT code (1 atoms): 323 s on 8 vCPUs (AMD EPYC).", "r²SCAN+rVV10 single points for the adatom's vibrations in the DFT code, 6 runs (81 atoms): 424 to 1,384 s each on 16 vCPUs (AMD EPYC, Intel Xeon, Intel Xeon Platinum 8488C).", "PBEsol relaxation of a bulk metal in the DFT code (1 atoms): 7 s on 8 vCPUs (AMD EPYC).", "PBEsol relaxation of a clean slab, 2 runs (80 atoms): 91 to 442 s each on 16 vCPUs (AMD EPYC, Intel Xeon).", "PBEsol single point of a clean slab, with the search for lower states, in the DFT code (80 atoms): 520 s on 16 vCPUs (Intel Xeon).", "PBEsol states of a free atom in the DFT code (1 atoms): 16 s on 8 vCPUs (AMD EPYC).", "PBEsol points that settle a minimum, and its search for lower states, in the DFT code, 3 runs (81 atoms): 277 to 494 s each on 16 vCPUs (Intel Xeon).", "PBEsol points that settle a saddle, and its search for lower states, in the DFT code, 4 runs (81 atoms): 321 to 518 s each on 16 vCPUs (AMD EPYC, Intel Xeon).", "RPBE relaxation of a bulk metal in the DFT code (1 atoms): 8 s on 8 vCPUs (AMD EPYC).", "RPBE relaxation of a clean slab, 2 runs (80 atoms): 91 to 524 s each on 16 vCPUs (Intel Xeon, Intel Xeon 6975P-C).", "RPBE single point of a clean slab, with the search for lower states, in the DFT code (80 atoms): 491 s on 16 vCPUs (Intel Xeon).", "RPBE states of a free atom in the DFT code (1 atoms): 24 s on 8 vCPUs (AMD EPYC).", "RPBE points that settle a minimum, and its search for lower states, in the DFT code, 3 runs (81 atoms): 520 to 765 s each on 16 vCPUs (Intel Xeon).", "RPBE points that settle a saddle, and its search for lower states, in the DFT code, 4 runs (81 atoms): 438 to 1,130 s each on 16 vCPUs (AMD EPYC, Intel Xeon)."]}